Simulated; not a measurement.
{"formula": "Cd2SnGeAs4", "space_group": "I-4", "property": "dielectric response", "method": {"name": "r²SCAN perturbation theory for the field, and r²SCAN+rVV10 finite displacements for the vibrations, at 0 K", "program": "dft", "known_error": "In our tests against measurements, in r²SCAN, electronic permittivities were typically 5% off (81 crystals)."}, "caution": "Some of these results are doubtful; see the notes after them.", "structure": {"cell": {"a": 6.033, "c": 11.619}, "sites": [["Cd", "2a", 0, 0, 0], ["Cd", "2c", 0, 0.5, 0.25], ["Sn", "2b", 0, 0, 0.5], ["Ge", "2d", 0, 0.5, 0.75], ["As", "8g", 0.2338, 0.2639, 0.6306]], "relaxed_in": "r²SCAN+rVV10", "starting_structure": "a calculated one from the Materials Project"}, "values": {"static_permittivity": null, "electronic_permittivity": null, "ionic_permittivity": null, "refractive_index": null, "principal_refractive_indices": null, "birefringence": null, "reflectance_below_the_gap": null, "electronic_polarisability_Å3_per_formula_unit": null, "static_permittivity_tensor": null, "electronic_permittivity_tensor": null, "born_charges_e": null, "infrared_active_frequencies_cm-1": null, "permittivity_that_each_adds": null, "other_optical_frequencies_cm-1": null, "highest_polar_longitudinal_frequency_cm-1": null}, "ground_state": {"method": "r²SCAN+rVV10", "program": "dft", "energy_above_hull_meV_per_atom": 3, "magnetic_order": "none"}, "notes_on_the_results": {"notes": ["The numbers that follow are only as calculated, and are too unsure to count as results. In r²SCAN+rVV10 the gap is only 0.07 eV, which is too small for us to rely on the response to a field. The response to a field didn't converge with the k-points. The DFT code puts the error of ε∞ at 32.", "Electronic permittivity ε∞, with the ions held: 14.28 in the plane of a and b and 15.56 along c, with a mean of 14.71. Well below the gap and above the vibrations, the mean gives a refractive index of 3.835, and the birefringence is 0.166, with the higher index for a field along c.", "Born charges in e, as means over directions: Cd1 +2.21, Cd2 +2.23 (principal values +1.85, +2.42 and +2.42), Sn +2.43, Ge +2.07, As −2.24 (principal values −2.47, −2.21 and −2.03).", "Static permittivity, with the ions free and the cell held: 17.0 in the plane of a and b and 17.8 along c, with a mean of 17.2. Of the 2.54 that the ions add to the mean permittivity, 0.51 comes from the vibration at 257 cm⁻¹ (kinetic energy 53% Ge and 46% As), 0.45 from that at 197 cm⁻¹ (72% As and 23% Cd) and 0.42 from that at 147 cm⁻¹ (53% Cd, 17% Ge, 16% As and 14% Sn). The lowest vibration that adds 0.1 or more is at 83 cm⁻¹ (34% As, 28% Sn, 23% Cd and 16% Ge), and adds 0.10. The polar vibrations' mean frequency, weighted by what each adds and taken over inverse squares, is 181 cm⁻¹. That leaves out those under 83 cm⁻¹, which together add only 0.07.", "Optical vibrations at Γ, without the longitudinal shift, in cm⁻¹: 43* (×2), 63*, 69*, 83* (×2), 147* (×2), 177*, 181, 186, 196* (×2), 197*, 202, 225* (×2), 232*, 257*, 257* (×2). Those marked * are infrared-active. The lowest optical vibration's kinetic energy is 60% Cd and 31% As, and the highest one's 53% Ge and 46% As. With the field that a long polar wave brings, the highest frequency in any direction is 265 cm⁻¹.", "Spin–orbit coupling closes the gap in r²SCAN+rVV10, so these values, which leave it out, may be far off.", "The remaining notes are on the crystal's structure and ground state.", "In r²SCAN+rVV10, a gap as narrow as this crystal's is often half the real one, or less."]}, "run_times": {"this_property": ["r²SCAN+rVV10 finite-difference Γ-point phonons with their ground state (8 atoms, 200 k-points): 3.8 min on 16 vCPUs (AMD EPYC).", "r²SCAN DFPT permittivity and Born charges with their ground state (8 atoms, 200 k-points, 800-point k-mesh for the field's response in a reduced basis): 4.8 min on 16 vCPUs (AMD EPYC).", "r²SCAN DFPT permittivity and Born charges with their ground state (8 atoms, 800 k-points, 2,560-point k-mesh for the field's response in a reduced basis): 22 min on 32 vCPUs (AMD EPYC).", "Together these used 14 vCPU-hours."]}}